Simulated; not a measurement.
{"material": "amorphous SiO₂/largely crystalline HfO₂ with an oxide layer of 50% Po and 50% Y, at 3.6×10¹⁴ cations/cm²", "family": "thinner and thicker dipole layers between amorphous silica and largely crystalline hafnia", "design": {"dopant": "Y", "codopant": "Po", "share": 50, "cations": 4}, "added_cations_1e14_per_cm2": {"Po": 1.81, "Y": 1.81}, "method": "Learned potentials made this structure. NEP89 quenched the two films, and PET-MAD relaxed them, and then, with every mass set to 25 u, melted the middle of the stack at 5000 K, held it at 3200 K for 4.5 ps, cooled it to 1400 K in 9 ps and then to 100 K, and relaxed it. r²SCAN at 500 eV (PAW, Γ point, dipole correction) then relaxed it for up to 12 steps, towards 0.12 eV/Å. Atoms tagged 0 stayed where the potentials put them, and those tagged 2 moved as one body. The undoped stacks' and crystalline oxides' values were calculated beforehand in the DFT code, with the same PAW files. A threshold shift is the vacuum step of a blank, which is the same stack with a layer of HfO₂, less this stack's. The blank's layer has as many cations as this one. What HSE06 adds to the blank is taken from a blank with eight. No cell was tested for whether bonds still join the silica to the hafnia.", "check_against_measurements": "At this dose the method failed its check. With La, Al and Y, mean shifts from the blank were 0.165 V off, where predicting no shift gives 0.166, though the three came out in the measured order. From the stack with no layer, which wasn't the check's zero, they were 0.05 V off. The measured values were interpolated or scaled from other doses, and the other elements and quantities are unchecked at this one. No measured shift was compared for Po. Measured with Y alone, in other stacks: −0.14 V for 0.1 nm of its oxide, and −0.22 V for 0.7 nm (Zheng et al., IEEE Transactions on Electron Devices, 2022).", "limits": "There is no silicon channel, gate metal or fixed charge, and the layer was put at the interface by hand. The potentials have no explicit long-range electrostatics. PET-MAD's energies favour large dipoles more than r²SCAN's do, so it probably exaggerates differences between layers. The slab's free faces can set its gap. The melt's height is fixed by an assumed volume for each oxide, which the added thickness mostly repeats.", "note": "This is one small glass. Its step scatters from glass to glass by 0.6 to 1.2 V, depending on the layer, so only the mean of many is a prediction. A state's shares are as the DFT code divides it among the atoms, and another division would give other shares.", "zero_of_the_shifts": "The blank only adds HfO₂ to HfO₂, which should shift nothing, yet its vacuum step lies 0.21 ± 0.05 V from that of the stack with no layer, for an unknown cause. So the zero of these shifts is unsure by about that much, and those from the blank were mostly more negative than the measured ones.", "threshold_shift_of_all_cells_V": {"mean": -0.517, "standard_error": 0.073, "cells": 127, "mean_from_the_stack_with_no_layer": -0.297}, "r2SCAN": {"vacuum_step_hafnia_less_silica_eV": -0.555, "slab_gap_eV": 2.458, "highest_filled_state_shares": {"Si": 0.0, "O": 0.94, "Hf": 0.04, "Y": 0.0, "Po": 0.01}, "lowest_empty_state_shares": {"Si": 0.03, "O": 0.43, "Hf": 0.01, "Y": 0.0, "Po": 0.53}, "threshold_shift_V": -0.705, "largest_force_left_eV_per_angstrom": 0.317, "dopants": {"Po": {"effective_coordination_number": 3.49, "oxygen_bond_angstrom": 2.045, "share_of_its_oxygens_on_Si": 0.5, "share_of_its_oxygens_on_Hf": 0.62}, "Y": {"effective_coordination_number": 3.68, "oxygen_bond_angstrom": 2.18, "share_of_its_oxygens_on_Si": 0.33, "share_of_its_oxygens_on_Hf": 0.78}}, "Si_O_Si_bridges": 43, "oxygens_on_one_Si": 10, "O_O_bonds": 0}, "structure_from_the_learned_potentials": {"cell_angstrom": [10.5, 10.5, 28.0], "elements": "Si O Si O O O O O O Si O O O O Si Si O Si O Si O O O O Si O Si Si O O Si O O Si Si Si O O O Si O Si O O O Si Si Si Si O O O O O O O O O O O Si Si O O Si O O Si O O O O O O O Hf Hf O O Hf O O O Hf O O Hf O Hf O O Hf O Hf O O Hf Hf O O Hf O O Hf O O O O Hf Hf Hf O O O O O Hf O Hf O O O O O O O O Hf Hf O O O Hf Hf Hf O O O O O O Hf Hf O O Y O O O O Po Po O Y O", "tags": "00010100001101010001111001111001111101100101001000011001000111011110001111212111112121212121211111221211212122221112212222211211122122121222122211111111111", "positions_angstrom": [[9.522, 5.212, 6.426], [1.116, 10.161, 7.636], [8.882, 2.516, 6.419], [2.15, 9.929, 11.74], [2.77, 6.05, 5.593], [10.102, 0.884, 12.611], [8.828, 3.955, 5.642], [6.67, 3.954, 8.992], [2.35, 8.626, 5.711], [1.227, 9.735, 6.046], [8.716, 4.034, 15.223], [5.843, 8.374, 12.593], [7.623, 1.512, 6.152], [4.669, 7.988, 10.305], [9.323, 7.994, 6.365], [3.395, 4.424, 9.139], [2.025, 3.406, 5.331], [4.542, 7.228, 8.876], [2.175, 1.933, 7.382], [3.08, 0.589, 11.078], [8.777, 1.392, 10.442], [0.641, 1.309, 9.76], [2.646, 2.077, 11.622], [5.944, 7.46, 8.058], [6.15, 8.318, 6.678], [4.56, 0.322, 11.623], [6.473, 8.256, 14.12], [10.106, 8.078, 9.447], [2.972, 0.5, 9.447], [8.635, 5.38, 7.793], [1.447, 2.0, 5.924], [6.861, 10.208, 10.552], [6.159, 2.236, 10.867], [3.002, 6.03, 12.91], [10.232, 1.618, 11.134], [1.867, 3.491, 11.5], [1.71, 0.561, 5.203], [4.233, 3.091, 9.398], [4.489, 6.086, 12.27], [3.375, 7.465, 6.162], [9.518, 6.581, 5.583], [6.114, 0.764, 11.568], [7.717, 8.217, 6.258], [4.32, 5.71, 9.417], [3.365, 7.484, 7.787], [2.111, 4.739, 6.307], [1.38, 8.51, 11.629], [8.258, 4.146, 8.768], [6.875, 0.624, 7.318], [3.033, 4.495, 7.602], [9.944, 7.774, 7.872], [2.214, 7.243, 12.184], [0.269, 3.107, 11.625], [5.924, 9.937, 6.77], [8.842, 2.826, 8.017], [9.461, 6.768, 10.157], [4.935, 7.755, 5.706], [0.576, 4.932, 6.805], [10.242, 9.147, 5.677], [9.312, 9.342, 10.035], [8.241, 0.002, 9.782], [5.77, 2.69, 9.39], [5.98, 1.523, 8.31], [1.104, 8.217, 10.029], [5.394, 7.242, 11.572], [8.761, 4.31, 10.321], [8.105, 8.355, 13.898], [1.67, 0.915, 8.534], [10.326, 1.927, 6.047], [8.086, 10.448, 8.163], [2.09, 4.258, 10.078], [6.733, 6.433, 10.978], [1.728, 7.959, 16.773], [1.397, 1.04, 19.15], [1.463, 4.687, 22.792], [1.35, 10.107, 17.268], [8.468, 6.132, 21.262], [8.501, 1.256, 19.073], [2.282, 4.594, 12.61], [10.38, 7.583, 18.644], [6.798, 0.933, 12.983], [6.769, 5.742, 17.123], [6.712, 2.296, 20.786], [6.372, 2.367, 18.69], [1.457, 2.243, 22.729], [9.059, 3.872, 18.178], [3.212, 3.539, 22.368], [1.383, 6.328, 19.134], [6.713, 3.546, 22.372], [4.753, 3.318, 18.217], [4.966, 9.937, 22.789], [10.411, 2.479, 18.638], [10.21, 7.539, 20.771], [2.43, 4.057, 16.124], [2.989, 0.754, 17.046], [1.512, 2.753, 14.976], [8.435, 0.097, 17.349], [3.179, 7.266, 18.467], [6.716, 10.266, 20.975], [8.469, 9.944, 22.786], [3.255, 1.962, 18.58], [3.216, 5.01, 20.977], [0.71, 5.181, 15.941], [6.578, 7.369, 18.501], [10.213, 10.265, 20.965], [1.746, 3.291, 17.937], [3.211, 2.289, 20.781], [0.023, 8.534, 12.495], [4.966, 0.88, 21.266], [10.216, 8.792, 22.355], [1.464, 0.877, 21.254], [10.205, 2.293, 20.775], [4.363, 4.092, 15.488], [10.276, 1.359, 16.98], [8.541, 6.623, 19.032], [8.464, 2.251, 22.738], [4.966, 6.128, 21.265], [1.948, 8.926, 18.79], [3.218, 8.791, 22.359], [6.726, 7.544, 20.78], [3.22, 7.537, 20.776], [3.218, 10.262, 20.968], [4.96, 4.689, 22.797], [9.676, 7.009, 16.7], [10.001, 9.468, 18.048], [1.466, 7.496, 22.724], [5.052, 0.981, 19.176], [9.537, 9.762, 13.814], [8.702, 5.189, 16.781], [8.476, 7.5, 22.737], [6.715, 5.016, 20.983], [8.471, 0.476, 15.191], [8.464, 0.884, 21.26], [1.465, 6.123, 21.258], [4.952, 5.923, 16.066], [4.959, 2.246, 22.742], [7.27, 9.121, 17.896], [4.971, 7.496, 22.735], [8.466, 4.694, 22.793], [10.215, 5.01, 20.972], [4.939, 6.419, 19.287], [6.721, 8.794, 22.365], [10.212, 3.54, 22.364], [1.467, 9.937, 22.779], [4.867, 7.7, 17.249], [10.014, 2.333, 14.88], [6.893, 1.536, 17.0], [2.933, 6.26, 14.52], [0.376, 9.641, 15.249], [3.21, 5.721, 17.164], [8.535, 5.841, 11.612], [0.815, 7.079, 15.226], [6.049, 6.789, 14.628], [6.196, 0.974, 14.999], [5.9, 9.461, 14.996]]}, "structure_after_r2SCAN": {"cell_angstrom": [10.5, 10.5, 28.0], "elements": "Si O Si O O O O O O Si O O O O Si Si O Si O Si O O O O Si O Si Si O O Si O O Si Si Si O O O Si O Si O O O Si Si Si Si O O O O O O O O O O O Si Si O O Si O O Si O O O O O O O Hf Hf O O Hf O O O Hf O O Hf O Hf O O Hf O Hf O O Hf Hf O O Hf O O Hf O O O O Hf Hf Hf O O O O O Hf O Hf O O O O O O O O Hf Hf O O O Hf Hf Hf O O O O O O Hf Hf O O Y O O O O Po Po O Y O", "tags": "00010100001101010001111001111001111101100101001000011001000111011110001111212111112121212121211111221211212122221112212222211211122122121222122211111111111", "positions_angstrom": [[9.522, 5.212, 6.426], [1.116, 10.161, 7.636], [8.882, 2.516, 6.419], [2.291, 9.736, 11.685], [2.77, 6.05, 5.593], [10.33, 0.69, 12.438], [8.828, 3.955, 5.642], [6.67, 3.954, 8.992], [2.35, 8.626, 5.711], [1.227, 9.735, 6.046], [9.219, 3.88, 14.82], [5.868, 8.343, 12.586], [7.623, 1.512, 6.152], [4.723, 8.012, 10.274], [9.323, 7.994, 6.365], [3.406, 4.399, 9.133], [2.025, 3.406, 5.331], [4.542, 7.228, 8.876], [2.175, 1.933, 7.382], [3.136, 0.457, 11.016], [8.843, 1.395, 10.431], [0.666, 1.396, 9.695], [2.662, 1.923, 11.563], [5.944, 7.46, 8.058], [6.15, 8.318, 6.678], [4.629, 0.226, 11.482], [6.789, 8.091, 13.934], [10.223, 8.06, 9.425], [2.962, 0.416, 9.398], [8.635, 5.38, 7.793], [1.447, 2.0, 5.924], [7.011, 10.196, 10.688], [6.224, 2.195, 10.881], [3.415, 5.852, 12.681], [10.308, 1.606, 11.083], [1.97, 3.38, 11.48], [1.71, 0.561, 5.203], [4.266, 3.087, 9.429], [4.878, 5.91, 12.01], [3.375, 7.465, 6.162], [9.518, 6.581, 5.583], [6.146, 0.746, 11.638], [7.717, 8.217, 6.258], [4.291, 5.713, 9.401], [3.365, 7.484, 7.787], [2.111, 4.739, 6.307], [1.658, 8.264, 11.448], [8.258, 4.146, 8.768], [6.875, 0.624, 7.318], [3.033, 4.495, 7.602], [9.944, 7.774, 7.872], [2.592, 7.036, 11.924], [0.359, 3.051, 11.696], [5.924, 9.937, 6.77], [8.842, 2.826, 8.017], [9.7, 6.718, 10.165], [4.935, 7.755, 5.706], [0.576, 4.932, 6.805], [10.242, 9.147, 5.677], [9.438, 9.344, 10.016], [8.315, -0.019, 9.794], [5.805, 2.675, 9.419], [5.98, 1.523, 8.31], [1.281, 8.164, 9.855], [5.587, 7.266, 11.456], [8.774, 4.334, 10.314], [8.365, 8.169, 13.437], [1.67, 0.915, 8.534], [10.326, 1.927, 6.047], [8.086, 10.448, 8.163], [2.09, 4.166, 10.052], [7.002, 6.713, 10.802], [2.396, 7.706, 16.358], [1.984, 0.657, 18.718], [2.021, 4.3, 22.392], [1.874, 9.782, 16.902], [9.026, 5.745, 20.862], [9.018, 0.906, 18.663], [2.605, 4.44, 12.523], [10.95, 7.287, 18.306], [6.551, 0.926, 13.157], [7.316, 5.387, 16.712], [7.269, 1.909, 20.386], [6.955, 2.028, 18.306], [2.014, 1.856, 22.33], [9.59, 3.459, 17.718], [3.77, 3.152, 21.969], [1.916, 5.971, 18.722], [7.271, 3.159, 21.973], [5.317, 2.958, 17.805], [5.524, 9.55, 22.389], [10.938, 2.1, 18.254], [10.768, 7.152, 20.372], [2.858, 3.722, 15.767], [3.661, 0.447, 16.573], [1.905, 2.426, 14.639], [8.906, -0.272, 16.955], [3.722, 6.907, 18.091], [7.274, 9.879, 20.576], [9.027, 9.557, 22.387], [3.827, 1.633, 18.215], [3.774, 4.623, 20.577], [1.218, 4.912, 15.619], [7.13, 6.966, 18.126], [10.77, 9.878, 20.565], [2.287, 2.926, 17.578], [3.769, 1.902, 20.381], [0.324, 8.1, 12.323], [5.524, 0.493, 20.867], [10.774, 8.406, 21.955], [2.022, 0.49, 20.854], [10.763, 1.906, 20.375], [4.787, 3.716, 15.098], [10.827, 0.988, 16.614], [9.1, 6.202, 18.62], [9.022, 1.864, 22.338], [5.524, 5.741, 20.866], [2.381, 8.555, 18.454], [3.775, 8.404, 21.959], [7.284, 7.157, 20.38], [3.777, 7.15, 20.376], [3.776, 9.875, 20.568], [5.518, 4.302, 22.397], [10.233, 6.771, 16.333], [10.539, 9.146, 17.616], [2.023, 7.109, 22.325], [5.604, 0.642, 18.783], [9.922, 9.48, 13.553], [9.284, 4.922, 16.436], [9.034, 7.113, 22.337], [7.273, 4.63, 20.583], [9.056, 0.137, 14.911], [9.022, 0.497, 20.86], [2.023, 5.736, 20.858], [5.443, 5.55, 15.699], [5.517, 1.859, 22.343], [7.826, 8.732, 17.6], [5.529, 7.11, 22.335], [9.023, 4.307, 22.394], [10.773, 4.624, 20.573], [5.486, 6.016, 18.885], [7.279, 8.407, 21.965], [10.769, 3.153, 21.965], [2.025, 9.55, 22.38], [5.402, 7.32, 16.877], [10.375, 2.07, 14.565], [7.32, 1.141, 16.603], [3.492, 6.13, 14.266], [0.892, 9.222, 14.885], [3.729, 5.351, 16.813], [8.645, 5.914, 11.583], [1.349, 6.829, 14.908], [6.52, 6.538, 14.289], [5.764, 0.671, 15.132], [6.38, 9.207, 14.976]]}, "run_times": ["melt and quench of 2 cells with the learned potential PET-MAD, 64 runs (155 atoms): 2,011 to 4,575 s each on 4 vCPUs (AMD EPYC, Intel Xeon).", "r²SCAN relaxation, 128 runs (155 atoms): 317 to 1,698 s each on 16 vCPUs (AMD EPYC, Intel Xeon).", "HSE06 single point, 4 runs (155 atoms): 602 to 861 s each on 16 vCPUs (AMD EPYC)."]}